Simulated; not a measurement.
{"reaction": "[AuCl(H₂O)₃]²⁺ + 2 e⁻ ⇌ [AuCl(H₂O)] + 2 H₂O", "what": "Reduction of Au(III) with 1 × chloride, at a net charge of +2, to Au(I), with no proton", "ligand": {"name": "chloride", "as_a_neutral_molecule": "HCl", "SMILES_without_its_movable_protons,_and_with_its_donors_numbered": "[Cl-:1]"}, "about": "An equilibrium in water at 25 °C and infinite dilution, of the sort that decides what wet etches, cleans and polishes dissolve and keep in solution. A complex here has one central atom, and is given in its lowest form found, with whatever number of bound waters that has. Ions and ligands are crossed to fill series, so many of these species would really precipitate, polymerise or react further, or form too slowly to be seen, and none of that is considered.", "series": ["Reduction of M(III) with 1 × chloride, at a net charge of +2, to M(I), with no proton", "Reduction of Au(III) with 1 × L, at a net charge of +2, to Au(I), with no proton", "Reduction of Au(III) with n × chloride, at a net charge of +3 − n, to Au(I), with no proton", "Reduction of Au(III) with 1 × chloride, at a net charge of q, to Au(I), with no proton"], "method": {"solvent": "There are two models of the water, both inside a continuum. The fuller one gives each solute 12 explicit outer waters, beyond any that are bound to its centre. The other has no outer waters. The continuum has no hydrogen bonds, and hydrates small or highly charged ions too weakly, so without outer waters a reaction that neutralises charge is often too favourable by many powers of ten.", "structures": "The learned potential OrbMol-v2, with a cheap continuum and corrections from DFT, searched the number of bound waters, the donors, the protons' places, the shape and the conformation. The lowest forms were then relaxed in B3LYP-D4 by PySCF, in C-PCM water with SMD's radii, with def2-SVP on H to F, def2-TZVP on heavier atoms (less the main groups' f functions), and diffuse functions on N, chalcogens and halogens. They were ranked by their free energy in ωB97M-V, the main method, less 8 kJ/mol for each bound water, which is our estimate of its gain from outer waters. The lowest was given outer waters, as were any close second and any likely form with one or two more bound waters, which may last only among outer ones. The lowest of those was then taken, by that method and the potential's vibrations, or by DFT's own where those were in doubt. It's used in every method. The model with no outer waters uses the form from which that cluster was begun, which needn't be its own lowest. Except under its clusters, a species is described below as it is with no outer waters.", "outer_waters": "The learned potential searched about 250 arrangements of the outer waters on that form, and B3LYP-D4 relaxed the whole of the likeliest cluster in which the solute keeps its protons and ligands. Its vibrations are from one-sided differences of DFT's forces, less the potential's estimate of their anharmonic error. A solute X has the chemical potential of X(H₂O)₁₂, less that of (H₂O)₁₂ at a twelfth of the liquid's concentration. One minimum so stands for the liquid's many arrangements. Bound waters may come off as it relaxes, which leaves more than 12 outer ones, and those further ones are subtracted at water's own chemical potential. The solute's conformation isn't searched again among the waters, so it may keep an inner hydrogen bond that they would really open. A free ligand, or an ion with only water's ligands, usually has the mean of two or three independent searches. Any CCSD(T) value with outer waters is ωB97M-V's, plus what CCSD(T) changes in the reaction without them, in which each proton is for this counted as H₃O⁺ less H₂O. There is none if a species has another form among the waters.", "free_energies": "All methods share the terms for nuclear motion: a rigid rotor with B3LYP-D4's unscaled harmonic vibrations, from differences of its forces, with Grimme's free-rotor entropy for modes under about 100 cm⁻¹. Small imaginary wavenumbers, which waters' nearly free turns often give, count as real. The terms include the spin's multiplicity and the symmetry number, which for a complex and its clusters is that of its donors on the nearest ideal polyhedron, halved if it's chiral and its ligand isn't. A linear complex has the whole molecule's, if that is larger. Other forms, conformers and orbital degeneracy aren't counted. Solutes are at 1 mol/L, and water is the pure liquid.", "energies": "Final energies are single points by PySCF, in the def2-TZVPD basis with density fitting, in SMD's continuum of water at 25 °C, with SMD18's radii for Br and I and at least 2 Å for each metal. Elements past Kr have def2's scalar-relativistic core potentials, and there is no other relativity, no spin–orbit coupling and no counterpoise correction. The second continuum is C-PCM, with 1.2 times the van der Waals radii (1.32 Å for H, and at least 2.4 Å for metals) and no surface tensions. The values in a vacuum are on the same structures. There most ions with two or more negative charges don't bind their last electrons, which only the basis holds in. CCSD(T) is a composite estimate of its basis limit in a vacuum, with ωB97M-V's solvation energy added: Hartree–Fock in quadruple zeta, MP2's correlation extrapolated from triple and quadruple zeta (both by PySCF), and Psi4's DLPNO-CCSD(T) less its local MP2 in triple zeta, with its normal cut-offs, but for a tight one on pairs and looser ones on triples. The bases are jun-cc-pV(n+d)Z for H, B to F and Al to Cl, cc-pwCVnZ for the d block, and aug-cc-pwCVnZ less its highest diffuse shell for the heavier p block, with core potentials from Cu on. The d block's outer cores and the heavier p block's d shells are correlated, and other cores are frozen. On 14 small reactions of ours, the local approximation was 0.014 eV (0.6% of their mean size) from canonical CCSD(T) on average, and at most 0.04 eV (3%), and bound every complex a little too weakly.", "water": "With outer waters, a water molecule's chemical potential is the step from (H₂O)₁₂ to (H₂O)₁₃, by the means of about 16 searches of each. Without them, it's that of one molecule in the continuum, at 55.34 mol/L.", "protons": "With outer waters, the proton's chemical potential is calculated, as the step from (H₂O)₁₂ to H⁺(H₂O)₁₂. Without them it isn't calculated: its hydration free energy is −1112.5 kJ/mol, which Tissandier and colleagues derived from measurements (as given by Kelly, Cramer and Truhlar, J. Phys. Chem. B 111, 408).", "electrons": "The electron is at the standard hydrogen electrode, with H₂ gas at 1 bar calculated in the same method.", "properties": "Charges, spins and Wiberg's bond orders are of ωB97M-V's orbitals in SMD, in intrinsic atomic orbitals that are built on the free atoms' Hartree–Fock orbitals. The frontier levels are that calculation's too, where the lowest empty one is often a diffuse state, and the dipole is about the centre of mass.", "tests": "Of 464 species that were searched again with twice the starts, 13 came out over 14 kJ/mol lower with outer waters, which is 2.5 powers of ten in a constant, and 13 as much higher. The largest fall was 25 kJ/mol. Of 925 searches of outer waters on ions that had several, 1 ended over 25 kJ/mol above their middle one, or the lower of two. Such a stray is left out, but wouldn't be noticed in a complex with a ligand, which nearly always has only one. In 189 reactions with no outer waters, ωB97M-V/def2-QZVPPD was 2.9 kJ/mol from the main method on average (4.2% of their free energies' mean size). In 189 reactions with no outer waters, ωB97M-V by Psi4 was 0.9 kJ/mol from the main method on average (1.3% of their free energies' mean size).", "runs": "The runs below include those on rival forms, whose warnings needn't apply to the forms that are used."}, "results": [{"model": "with 12 outer waters", "equation": "[AuCl(H₂O)₃]²⁺ + 2 e⁻ ⇌ [AuCl(H₂O)] + 2 H₂O", "known_error": "Against 76 potentials that were measured, or follow from measured constants, ωB97M-V's values with 12 outer waters were 0.20 V off on average (34% of their mean size), with a mean error of +0.12. The other methods' average misses were: PBE0-D3(BJ) 0.19, r²SCAN-D4 0.31, CCSD(T) 0.08 (on 12). Between like-charged cases that differ only in the ion or the ligand, the 104 changes were off by 35% of their measured mean size, and 96% of the 83 of 0.2 V or more had the right sign. Within one oxidation state, the 46 changes were off by 14% of their measured mean size, and 100% of the 35 of 0.2 V or more had the right sign. The check of ωB97M-V, whose marks were 0.3 V, 50% and 85%, was passed. For the 6 with this ligand, the mean error was +0.02, with a standard deviation of 0.19. Too few have this case's charges or this ion to give an error for those.", "scatter": "Independent searches of one solute's outer waters scatter by about 6 kJ/mol, which here is a standard deviation of about 0.04 in the value.", "standard potential against the hydrogen electrode, in V": {"ωB97M-V": 1.43, "PBE0-D3(BJ)": 1.43, "r²SCAN-D4": 1.17, "CCSD(T)": 1.43}, "agreement": "The 4 methods agree in sign, and span 0.26, or 18% of ωB97M-V's value. They share the structures and the model of the water, whose errors aren't in that spread."}, {"model": "with no outer waters", "equation": "[AuCl(H₂O)₃]²⁺ + 2 e⁻ ⇌ [AuCl(H₂O)] + 2 H₂O", "known_error": "Against 76 potentials that were measured, or follow from measured constants, ωB97M-V's values with no outer waters were 0.47 V off on average (83% of their mean size), with a mean error of +0.43. The other methods' average misses were: PBE0-D3(BJ) 0.36, r²SCAN-D4 0.27, LC-ωPBE-D3(BJ) 0.44, CCSD(T) 0.29 (on 12). Between like-charged cases that differ only in the ion or the ligand, the 104 changes were off by 29% of their measured mean size, and 99% of the 83 of 0.2 V or more had the right sign. Within one oxidation state, the 46 changes were off by 18% of their measured mean size, and 100% of the 35 of 0.2 V or more had the right sign. The check of ωB97M-V, whose marks were 0.3 V, 50% and 85%, was missed. For the 6 with this ligand, the mean error was +0.51, with a standard deviation of 0.38. Too few have this case's charges or this ion to give an error for those.", "standard potential against the hydrogen electrode, in V": {"ωB97M-V": 2.17, "PBE0-D3(BJ)": 1.99, "r²SCAN-D4": 1.8, "LC-ωPBE-D3(BJ)": 1.96, "CCSD(T)": 2.07}, "agreement": "The 5 methods agree in sign, and span 0.37, or 17% of ωB97M-V's value. They share the structures and the model of the water, whose errors aren't in that spread.", "in_another_continuum": {"ωB97M-V in C-PCM": 2.56}}], "free_energy's_parts_kJ_per_mol, with H₂ as the reductant": {"ωB97M-V energy in a vacuum": 996.9, "ωB97M-V SMD solvation": 913.1, "the protons' cited hydration": -2225.1, "B3LYP-D4 nuclear motion, with spin and symmetry": -103.5, "total with no outer waters": -418.5, "ωB97M-V change to the model with outer waters": 141.6, "total with 12 outer waters": -276.9}, "species": [{"species": "[AuCl(H₂O)₃]²⁺", "spin": "singlet", "spins_tried": ["singlet"], "coordination_number": 4, "shape": "square planar", "opposite_each_other": ["Cl and H₂O", "H₂O and H₂O"], "bonds_to_the_centre": [{"donor": "Cl", "B3LYP-D4_lengths_Å": [2.27], "ωB97M-V_bond_orders": [0.65]}, {"donor": "H₂O", "B3LYP-D4_lengths_Å": [2.015, 2.019, 2.074], "ωB97M-V_bond_orders": [0.4, 0.39, 0.28]}], "ωB97M-V_charges_e": {"Au": 1.47, "Cl": -0.36, "H₂O, on average": 0.3}, "most_positive_proton": {"on": "O", "ωB97M-V_charge_e": 0.481, "B3LYP-D4_bond_length_Å": 0.982}, "ωB97M-V_levels_eV": {"highest filled": -11.778, "lowest empty": -3.119}, "ωB97M-V_dipole_D": 12.34, "ωB97M-V_SMD_solvation_energy_kJ_per_mol": -1056.5, "CCSD_T1_diagnostic": 0.0145, "B3LYP-D4_zero_point_energy_kJ_per_mol": 206.9, "symmetry_number": 2, "searched": {"relaxations by the learned potential": 264, "constitutions ranked by DFT": 3, "forms that DFT began to relax": 5}, "B3LYP-D4_harmonic_wavenumbers_cm⁻¹": "45 71 91 133 162 179 208 235 367 466 498 527 721 723 753 871 913 935 1574 1589 1610 3604 3615 3642 3675 3676 3712", "B3LYP-D4_atoms_Å": "Au 0.000 0.000 0.000; Cl 0.831 -1.029 1.845; O -1.710 -1.041 0.228; O 1.761 0.956 -0.247; O -0.722 0.983 -1.677; H -1.645 1.283 -1.546; H 2.184 1.232 0.594; H -2.368 -0.545 0.762; H 1.652 1.770 -0.786; H -2.136 -1.230 -0.636; H -0.729 0.399 -2.464", "its_clusters_with_outer_waters": [{"hydrogen_bonds_given_to_the_outer_waters": 6, "hydrogen_bonds_taken_from_them": 1, "ωB97M-V_charge_on_them_e": 0.82, "B3LYP-D4_bonds_to_the_centre_Å": {"Cl": [2.288], "H₂O": [2.005, 2.006, 2.051]}, "ωB97M-V_chemical_potential_less_that_with_no_outer_waters_kJ_per_mol": -111.0}], "the_first_cluster's_B3LYP-D4_atoms_Å": "Au 0.000 0.000 0.000; Cl 1.277 -1.896 0.110; O -1.383 -1.035 -1.018; O 1.434 0.978 1.004; O -1.134 1.708 -0.064; H -2.111 1.516 0.176; H 1.054 1.400 1.858; H -2.133 -1.285 -0.378; H 1.777 1.789 0.425; H -1.809 -0.462 -1.803; H -1.128 2.098 -1.015; O -2.405 0.273 -2.894; H -1.959 1.151 -2.885; H -3.332 0.455 -2.599; O -0.003 4.081 1.094; H -0.519 4.901 1.099; H -0.581 3.402 0.692; O -3.591 1.211 0.526; H -4.027 1.849 1.112; H -4.139 1.159 -0.302; O -3.347 -1.503 0.614; H -3.145 -1.977 1.436; H -3.505 -0.561 0.861; O 1.530 2.317 -2.864; H 1.503 1.342 -3.023; H 2.017 2.721 -3.622; O 1.179 -0.374 -3.294; H 0.233 -0.554 -3.171; H 1.623 -0.970 -2.670; O 0.589 2.260 3.071; H 0.306 3.059 2.569; H -0.218 1.913 3.484; O -5.553 -1.827 -1.059; H -5.387 -2.503 -1.734; H -4.793 -1.890 -0.438; O 2.178 2.980 -0.321; H 1.964 2.790 -1.272; H 1.496 3.610 -0.005; O -1.059 2.634 -2.451; H -0.088 2.635 -2.693; H -1.392 3.534 -2.582; O -4.867 0.689 -1.790; H -5.579 1.205 -2.198; H -5.235 -0.218 -1.615; O 2.914 3.443 -4.951; H 2.348 3.907 -5.589; H 3.546 4.117 -4.653"}, {"species": "[AuCl(H₂O)]", "spin": "singlet", "coordination_number": 2, "shape": "linear", "opposite_each_other": ["Cl and H₂O"], "bonds_to_the_centre": [{"donor": "Cl", "B3LYP-D4_lengths_Å": [2.28], "ωB97M-V_bond_orders": [0.53]}, {"donor": "H₂O", "B3LYP-D4_lengths_Å": [2.119], "ωB97M-V_bond_orders": [0.25]}], "ωB97M-V_charges_e": {"Au": 0.47, "Cl": -0.64, "H₂O": 0.17}, "most_positive_proton": {"on": "O", "ωB97M-V_charge_e": 0.45, "B3LYP-D4_bond_length_Å": 0.974}, "ωB97M-V_levels_eV": {"highest filled": -9.771, "lowest empty": 0.602}, "ωB97M-V_dipole_D": 10.57, "ωB97M-V_SMD_solvation_energy_kJ_per_mol": -81.8, "CCSD_T1_diagnostic": 0.0144, "B3LYP-D4_zero_point_energy_kJ_per_mol": 67.8, "symmetry_number": 1, "searched": {"relaxations by the learned potential": 264, "constitutions ranked by DFT": 5, "forms that DFT began to relax": 6}, "B3LYP-D4_harmonic_wavenumbers_cm⁻¹": "120 122 335 401 564 711 1582 3717 3785", "B3LYP-D4_atoms_Å": "Au 0.000 0.000 0.000; Cl -1.076 1.591 -1.228; O 0.967 -1.510 1.130; H 1.896 -1.634 0.866; H 0.990 -1.303 2.081", "its_clusters_with_outer_waters": [{"hydrogen_bonds_given_to_the_outer_waters": 2, "hydrogen_bonds_taken_from_them": 2, "ωB97M-V_charge_on_them_e": 0.12, "B3LYP-D4_bonds_to_the_centre_Å": {"Cl": [2.293], "H₂O": [2.075]}, "ωB97M-V_chemical_potential_less_that_with_no_outer_waters_kJ_per_mol": -1.6}], "the_first_cluster's_B3LYP-D4_atoms_Å": "Au 0.000 0.000 0.000; Cl -0.415 2.167 -0.626; O 0.323 -1.960 0.598; H 0.821 -2.552 -0.047; H 0.766 -2.047 1.507; O 1.411 -3.725 -1.007; H 2.335 -3.934 -0.797; H 0.881 -4.471 -0.633; O 0.830 -0.738 6.192; H 0.099 -1.046 5.604; H 0.562 0.144 6.492; O -3.503 -1.008 0.732; H -3.058 -1.889 0.765; H -3.062 -0.544 0.002; O 2.987 -0.855 4.489; H 3.692 -1.361 4.920; H 2.280 -0.760 5.175; O -1.033 -1.638 4.375; H -1.465 -2.513 4.247; H -1.598 -0.978 3.892; O -1.913 -4.141 3.619; H -1.041 -4.596 3.477; H -2.492 -4.786 4.051; O -2.596 0.160 3.093; H -2.908 -0.212 2.235; H -2.110 0.985 2.867; O -0.289 -5.448 0.276; H -1.066 -4.853 0.399; H -0.639 -6.286 -0.061; O -2.054 -3.378 0.931; H -1.228 -2.847 0.863; H -2.116 -3.624 1.883; O 1.205 -2.316 2.989; H 1.959 -1.839 3.414; H 0.406 -2.026 3.502; O -1.241 2.543 2.528; H -0.405 2.571 3.018; H -0.970 2.501 1.590; O 0.574 -5.049 2.950; H 0.937 -4.135 2.939; H 0.377 -5.259 2.012"}], "run_times": ["a search by a learned potential (OrbMol-v2, with a cheap continuum), with single points by B3LYP-D4 in C-PCM water in PySCF, 3 runs (3 to 11 atoms): 18 to 93 s each on 8 vCPUs (AMD EPYC, Intel Xeon).", "relaxation of the likeliest forms by B3LYP-D4 in C-PCM water, in PySCF, 4 runs (3 to 11 atoms): 17 to 263 s each on 4 vCPUs (AMD EPYC).", "a search by a learned potential (OrbMol-v2, with a cheap continuum), with single points and forces by B3LYP-D4 in C-PCM water in PySCF, 2 runs (8 to 11 atoms): 55 to 104 s each on 8 vCPUs (AMD EPYC).", "vibrations by B3LYP-D4 in C-PCM water, in PySCF, 4 runs (2 to 11 atoms): 5 to 425 s each on 4 vCPUs (AMD EPYC).", "def2-TZVPD single points in PySCF, in four functionals in SMD water, and in ωB97M-V also in C-PCM and a vacuum, 7 runs (2 to 11 atoms): 5 to 192 s each on 4 vCPUs (AMD EPYC).", "a search of outer waters by a learned potential (OrbMol-v2, with a cheap continuum), 2 runs (41 to 47 atoms): 647 to 660 s each on 32 vCPUs (AMD EPYC, Intel Xeon).", "relaxation with outer waters by B3LYP-D4 in C-PCM water, in PySCF, 2 runs (41 to 47 atoms): 417 to 876 s each on 16 vCPUs (AMD EPYC).", "vibrations with outer waters by B3LYP-D4 in C-PCM water, in PySCF, 3 runs (41 to 47 atoms): 1,137 to 1,375 s each on 32 vCPUs (AMD EPYC, Intel Xeon).", "def2-TZVPD single points in PySCF, in three functionals in SMD water (47 atoms): 894 s on 16 vCPUs (AMD EPYC).", "a search for forms with more bound waters by a learned potential (OrbMol-v2, with a cheap continuum), with single points by B3LYP-D4 in C-PCM water in PySCF (8 atoms): 22 s on 8 vCPUs (AMD EPYC).", "def2-TZVPD single points in PySCF, in three functionals in SMD water (41 atoms): 887 s on 8 vCPUs (Intel Xeon).", "relaxation by B3LYP-D4 in C-PCM water, in PySCF (2 atoms): 17 s on 4 vCPUs (AMD EPYC)."]}